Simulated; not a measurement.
{"formula": "Au2Ga2SeS3", "space_group": "C2", "property": "refractive index and optical absorption", "method": {"name": "r²SCAN by independent particles, moved to HSE06's gap, without excitons, local fields, phonons or spin–orbit coupling", "program": "dft", "known_error": "In our tests on 54 crystals with direct gaps over 1.2 eV, it missed the refractive index measured below the gap by 3% on average, while Abbe numbers were about a quarter too high, and absorption near the edge was often only half the measured."}, "notes": ["If p, d or f levels of Au form a band edge, spin–orbit coupling mixes them, which can shrink the spread between polarisations.", "The onsets share the error of HSE06's gap. In our tests on 150 semiconductors to which it gave 1 to 4 eV, HSE06 missed the measured gap by 0.3 eV on average, and was up to about 1 eV too narrow in ionic ones.", "The remaining notes are on the crystal's structure and ground state.", "The gap in r²SCAN is typically 20 to 30% too narrow, by our tests."], "caution": "The crystal's structure or ground state is in some doubt; see the notes after the results.", "values": {"refractive_index_at_long_wavelengths": 2.68, "electronic_permittivity": 7.19, "refractive_index_at_589_nm": 2.91, "refractive_index_at_589_nm_by_polarisation": {"at 7° from a": 2.67, "along b": 2.86, "nearly perpendicular to the ab plane": 3.19}, "birefringence_at_long_wavelengths": 0.43, "birefringence_at_589_nm": 0.523, "abbe_number": null, "onset_of_direct_absorption_at_1_per_μm_eV": 2.67, "onset_above_band_gap_eV": 0.46, "onset_of_direct_absorption_at_10_per_μm_eV": 3.19, "direct_absorption_at_589_nm_per_μm": 0, "efficiency_of_an_ideal_solar_cell_0.5_μm_thick_by_direct_absorption_percent": 8.2}, "structure": {"cell": {"a": 11.55, "b": 5.893, "c": 5.973, "beta": 118.02}, "sites": [["Au", "4c", 0.1381, 0, 0.9111], ["Ga", "4c", 0.1252, 0.6485, 0.3645], ["Se", "2a", 0, 0.4197, 0], ["S", "2b", 0, 0.8687, 0.5], ["S", "4c", 0.2265, 0.3803, 0.6779]], "relaxed_in": "r²SCAN", "starting_structure": "a calculated one from the Open Quantum Materials Database"}, "ground_state": {"method": "r²SCAN", "program": "dft", "energy_above_hull_meV_per_atom": 100, "magnetic_order": "none"}, "notes_on_the_results": {"notes": ["Every transition is moved up by 0.59 eV, which makes the least direct gap 2.53 eV, as in HSE06. The band gap in HSE06 is 2.22 eV, and without phonons nothing is absorbed between the two.", "The transition across r²SCAN's least direct gap, at Γ, is allowed: its Kane energy 2|p|²/m is 1.87 eV, as a mean over polarisations.", "Some polarisation reaches 1 per μm at 2.55 eV, and at 2.75 eV all of them do, a spread of 0.20 eV. The first polarisation lies nearly perpendicular to the bc plane and the last at 13° from c, 86° apart.", "Up to 10 eV, the mean ε₂, smoothed by 0.1 eV, has peaks of 10 at 5.0 eV and 8.1 at 6.7 eV.", "The mean index rises by 0.2575 from 656 to 486 nm, for an Abbe number of 7.4, which doesn't count, since the crystal absorbs at or near those wavelengths.", "Sunlight (AM1.5G) offers 10.4 mA/cm² above the band gap of 2.22 eV, of which a film 500 nm thick on a mirror, with no reflection at its front, absorbs 4.7 by direct transitions. With only the radiative loss of a perfect absorber with that gap, a film's efficiency would be 8.2%. With so indirect a gap a real film also absorbs with a phonon's help, as silicon does, and could be far more efficient.", "Spin–orbit coupling, which is left out, narrows the band gap by 0.05 eV, but hardly changes the least direct one.", "The remaining notes are on the crystal's structure and ground state.", "The crystal's relaxation moved far from the starting structure."]}, "run_times": {"this_property": ["HSE06 single point with band energies (8 atoms, 60 k-points, bands at 5 k-points): 21 s on 16 vCPUs (AMD EPYC).", "r²SCAN single point with independent-particle optics (8 atoms, 96 k-points, 48-point k-mesh for the optics, 84 bands, k·p interpolation between the k-points): 40 s on 4 vCPUs (AMD EPYC).", "r²SCAN single point with independent-particle optics (8 atoms, 96 k-points, 1 k-point for the optics, 14 empty bands): 20 s on 4 vCPUs (AMD EPYC).", "Together these used 9.6 vCPU-minutes."]}}